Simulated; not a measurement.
{"formula": "AgMgIrF6", "space_group": "P-31c", "property": "band gap", "method": {"name": "HSE06, without phonons or spin–orbit coupling, but for the values that name the coupling", "program": "dft", "known_error": "We have no test on such crystals, and in our tests on nine compounds of Pd, Pt or Ir without moments, none an oxide, fluoride or chloride, HSE06 missed the measured gap by 0.3 eV on average, either way."}, "notes": ["If this gap lies between the filled and the empty d levels of Ir, excitations within that shell can absorb light far below it.", "The change that spin–orbit coupling makes to the gap is from HSE06 made self-consistent with it."], "values": {"band_gap_eV": 4.05, "gap_type": "direct", "valence_top_at": "Γ", "conduction_bottom_at": "Γ", "least_direct_gap_eV": 4.05, "band_gap_with_spin_orbit_eV": 3.7, "least_direct_gap_with_spin_orbit_eV": 3.7}, "structure": {"cell": {"a": 5.311, "c": 10.401}, "sites": [["Ag", "2b", 0, 0, 0], ["Mg", "2c", "1/3", "2/3", 0.25], ["Ir", "2d", "2/3", "1/3", 0.25], ["F", "12i", 0.0028, 0.3584, 0.1488]], "relaxed_in": "r²SCAN", "starting_structure": "a calculated one from the Alexandria database"}, "ground_state": {"method": "r²SCAN", "program": "dft", "energy_above_hull_meV_per_atom": 59, "band_gap_eV": 2.54, "band_gap_with_spin_orbit_eV": 2.22, "magnetic_order": "none"}, "run_times": {"this_property": ["HSE06 single point with band energies (18 atoms, 48 k-points, bands at 4 k-points): 34 s on 16 vCPUs (AMD EPYC).", "HSE06 single point (18 atoms, 32 k-points): 15 s on 16 vCPUs (AMD EPYC).", "HSE06+SOC single point (18 atoms, 32 k-points): 2.1 min on 16 vCPUs (AMD EPYC).", "Together these used 47 vCPU-minutes."]}}